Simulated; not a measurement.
{"subject": "A step of wet etching: the Si–O bond of Si–OH at a corner of the cube Si₈O₁₂, whose other corners bear H, attacked in water by H₃PO₄, with 3 further water molecules", "context": "The cluster is a free molecule that stands for one site of SiO₂, with no lattice to hold it. The etchant is met in hot phosphoric acid. Clusters and etchants are crossed systematically, so this needn't be a workable etch, and one step's rate isn't a film's etch rate.", "cluster_smiles": "O1[SiH]2O[SiH]3O[SiH]4O[SiH]1O[SiH]1O[SiH](O2)O[SiH](O3)O[Si:1]([OH:2])(O4)O1", "etchant_smiles": "[OH:3]P(O)(O)=O", "numbered_atoms": "1 is the centre, 2 leaves it, and 3 or an atom like it attacks. Protons on N, O, S and halogens are free to move, so the names are of the starting forms.", "total_charge": 0, "method": {"search": "A learned potential (OrbMol-v2), with a correction for the solvent that we fitted to DFT, searched at random for the complexes, intermediates and saddles, with protons passing directly or by way of the other molecules. It kept only paths on which the named etchant breaks the named bond, though a water may bind the centre too, and which leave the cluster's other bonds whole. So an attack by another of the molecules, on another bond or on a capping group may be faster. Most of that search ran on a quicker network that we taught to copy the potential, which then refined the lowest. All structures are closed shells, so no path by way of radicals, or of the solid's own electrons and holes, was searched.", "structures_and_vibrations": "B3LYP-D4 in PySCF, in a C-PCM continuum of water with SMD's radii (but at least 2 Å for metals), then converged the lowest candidates, followed each saddle downhill to both its ends by relaxations in short steps, and gave the vibrations, by differences of its forces. Its basis is def2-SVP on H to F, and def2-TZVP on heavier atoms without the main groups' f functions, with diffuse functions on N, chalcogens and halogens. Every structure, vibration and energy here is from DFT or beyond. ", "energies": "Final energies are single points by PySCF, in the def2-TZVPD basis with density fitting, in SMD's continuum of water at 25 °C, with SMD18's radii for Br and I and at least 2 Å for each metal. Elements past Kr have def2's scalar-relativistic core potentials, and there is no other relativity, no spin–orbit coupling and no counterpoise correction. The second continuum is C-PCM, with 1.2 times the van der Waals radii (1.32 Å for H, and at least 2.4 Å for metals) and no surface tensions. The values in a vacuum are on the same structures. There most ions with two or more negative charges don't bind their last electrons, which only the basis holds in.", "charges_and_bond_orders": "Charges, Wiberg's bond orders (both in intrinsic atomic orbitals) and frontier levels are ωB97M-V's in SMD. Atoms are numbered by their lines in that point's own structure, and angles are in degrees.", "free_energies": "A free energy adds to each method's energy the zero-point and thermal terms of a rigid rotor and harmonic oscillator, with Grimme's free-rotor entropy for soft modes, at 1 mol/L. Each state is the lowest arrangement that was found for it, with no symmetry number or entropy of conformers, so values are for one bond. Changes of conformer and of hydrogen bonds, the moves of protons away from an intermediate's centre or within the reactants' and products' complexes, and a metal's uptake of water are all taken to be fast.", "barriers_and_rates": "The barrier is the largest rise in free energy along the path, from the separate reactants, their complex, or any intermediate that is reached before that rise's top. B3LYP-D4, with estimated thermal terms, judges which minima off the path are so reached. But where such a minimum seemed deep enough to raise the barrier, and its way in lay within about 30 kJ/mol of that top, ωB97M-V at 25 °C settles it for all methods. Every method's barrier is along the path that is lowest by ωB97M-V, which needn't be its own lowest. Rates are Eyring's, with no tunnelling or recrossing. The continuum is that of pure water at 25 °C at every temperature, which is a rough stand-in for a hot or concentrated bath, and its own entropy is counted in the energy. Bringing molecules together costs a gas's entropy here, so a barrier from the separate reactants probably grows too fast with temperature, by roughly 15 kJ/mol in 100 K, and these rates give no reliable activation energy."}, "known_errors": "These calculations missed their check against measurements, in every method. On 31 measured rates of molecules in water, ωB97M-V's barriers are 13 kJ/mol (17%) off on average, which is over a hundredfold in rate. It orders 49 of 53 clearly different pairs of molecules' rates rightly, but its differences are about as far off as the measured ones are large. Against 19 etch rates of Si, Ge and their compounds, each taken as one site's barrier, it's 27 kJ/mol (30%) off, and orders only 16 of 21 clear pairs rightly, so it doesn't predict selectivities. Its 22 activation energies are 30 kJ/mol (51%) too low on average. No molecule tested an oxidation, fluoride's attack on Si, or any bond of Si or Ge but Si–O, and nothing tested HfO₂, ZrO₂, a low-k film or any III–V compound but AlN. For Si–O bonds, ωB97M-V's barriers are 13 kJ/mol (19%) too high on average for four methylsiloxanes with H₃O⁺ and OH⁻, but 30 (30%) too low against six etch rates of silica. In our own tests, three new searches in place of the one, with an earlier and less thorough way of following them up, moved 102 barriers by 4 kJ/mol (6%) on average, 13 of them by over 10, and by at most 26. Converging and vibrating the structures again in a triple-zeta basis on every atom moved 21 smaller cases' barriers by 1.2 kJ/mol (1.4%) on average, and by at most 4. The forces leave out the grid's response. Adding it, on a finer grid, moved 34 structures' free energies by 0.3 kJ/mol on average (0.4% of a typical barrier), and by at most 3.", "separate_reactants": {"about": "The zero of every level is the cluster alone at 1 mol/L, and the etchant together with its waters at 1 mol/L, each in the continuum.", "cluster": {"centre": "Si2", "centre's_charge": 1.97, "centre's_neighbours": [{"atoms": "Si2–O1", "group": "OH, which leaves", "length_ang": 1.62, "bond_order": 0.79, "charge": -0.9, "hydrogen_bonds_accepted": 0}, {"atoms": "Si2–O3", "group": "O(Si)", "length_ang": 1.626, "bond_order": 0.71, "charge": -1.01, "hydrogen_bonds_accepted": 0, "angle_from_the_leaving_atom": 111}, {"atoms": "Si2–O20", "group": "O(Si)", "length_ang": 1.626, "bond_order": 0.71, "charge": -1.01, "hydrogen_bonds_accepted": 0, "angle_from_the_leaving_atom": 111}, {"atoms": "Si2–O21", "group": "O(Si)", "length_ang": 1.622, "bond_order": 0.72, "charge": -1.01, "hydrogen_bonds_accepted": 0, "angle_from_the_leaving_atom": 106}], "highest_filled_eV": -11.339, "lowest_empty_eV": 0.742}, "etchant_with_its_waters": {"molecules": "H₃PO₄ + 3 H₂O", "highest_filled_eV": -11.023, "imaginary_modes_counted_as_real_per_cm": ["14i"]}}, "mechanism": "associative: the centre takes a new group, and the bond breaks afterwards", "lowest_path_found": [{"point": "the reactants' complex", "molecules": "Si₈H₈O₁₃ + H₃PO₄ + 3 H₂O", "free_energy_at_25_C_kJ_per_mol": {"ωB97M-V": 15.7, "PBE0-D3(BJ)": 10.3, "r²SCAN-D4": 8.2, "LC-ωPBE-D3(BJ)": 12.3, "ωB97M-V in C-PCM": 13.7}, "energy_without_thermal_terms_by_ωB97M-V_kJ_per_mol": -50.7, "centre": "Si18", "centre's_charge": 1.94, "centre's_neighbours": [{"atoms": "Si18–O19", "group": "OH, which leaves", "length_ang": 1.621, "bond_order": 0.78, "charge": -0.9, "hydrogen_bonds_accepted": 1}, {"atoms": "Si18–O17", "group": "O(Si)", "length_ang": 1.625, "bond_order": 0.72, "charge": -1.0, "hydrogen_bonds_accepted": 0, "angle_from_the_leaving_atom": 108}, {"atoms": "Si18–O20", "group": "O(Si)", "length_ang": 1.626, "bond_order": 0.72, "charge": -1.0, "hydrogen_bonds_accepted": 0, "angle_from_the_leaving_atom": 111}, {"atoms": "Si18–O21", "group": "O(Si)", "length_ang": 1.623, "bond_order": 0.71, "charge": -1.01, "hydrogen_bonds_accepted": 0, "angle_from_the_leaving_atom": 110}]}, {"point": "saddle 1", "what": "Between the two ends of its descents, Si18–O26 forms.", "unstable_mode_per_cm": "104i", "that_mode_mostly_changes": ["Si18–O26"], "free_energy_at_25_C_kJ_per_mol": {"ωB97M-V": 60.3, "PBE0-D3(BJ)": 61.0, "r²SCAN-D4": 57.5, "LC-ωPBE-D3(BJ)": 60.3, "ωB97M-V in C-PCM": 59.8}, "energy_without_thermal_terms_by_ωB97M-V_kJ_per_mol": -14.8, "centre": "Si18", "centre's_charge": 1.91, "centre's_neighbours": [{"atoms": "Si18–O19", "group": "OH, which leaves", "length_ang": 1.656, "bond_order": 0.73, "charge": -0.86, "hydrogen_bonds_accepted": 1}, {"atoms": "Si18–O17", "group": "O(Si)", "length_ang": 1.633, "bond_order": 0.69, "charge": -1.0, "hydrogen_bonds_accepted": 0, "angle_from_the_leaving_atom": 119}, {"atoms": "Si18–O20", "group": "O(Si)", "length_ang": 1.635, "bond_order": 0.69, "charge": -1.0, "hydrogen_bonds_accepted": 0, "angle_from_the_leaving_atom": 118}, {"atoms": "Si18–O21", "group": "O(Si)", "length_ang": 1.684, "bond_order": 0.62, "charge": -1.02, "hydrogen_bonds_accepted": 0, "angle_from_the_leaving_atom": 97}, {"atoms": "Si18–O26", "group": "O(P)", "length_ang": 2.199, "bond_order": 0.25, "charge": -0.99, "hydrogen_bonds_accepted": 0, "angle_from_the_leaving_atom": 79}]}, {"point": "intermediate 1", "what": "an adduct", "molecules": "Si₈H₁₁PO₁₇ + 3 H₂O", "free_energy_at_25_C_kJ_per_mol": {"ωB97M-V": 55.2, "PBE0-D3(BJ)": 53.9, "r²SCAN-D4": 50.3, "LC-ωPBE-D3(BJ)": 52.4, "ωB97M-V in C-PCM": 55.1}, "energy_without_thermal_terms_by_ωB97M-V_kJ_per_mol": -18.6, "centre": "Si18", "centre's_charge": 1.89, "centre's_neighbours": [{"atoms": "Si18–O19", "group": "OH, which leaves", "length_ang": 1.676, "bond_order": 0.7, "charge": -0.86, "hydrogen_bonds_accepted": 1}, {"atoms": "Si18–O17", "group": "O(Si)", "length_ang": 1.653, "bond_order": 0.66, "charge": -1.0, "hydrogen_bonds_accepted": 0, "angle_from_the_leaving_atom": 122}, {"atoms": "Si18–O20", "group": "O(Si)", "length_ang": 1.655, "bond_order": 0.66, "charge": -1.01, "hydrogen_bonds_accepted": 0, "angle_from_the_leaving_atom": 119}, {"atoms": "Si18–O21", "group": "O(Si)", "length_ang": 1.723, "bond_order": 0.58, "charge": -1.02, "hydrogen_bonds_accepted": 0, "angle_from_the_leaving_atom": 92}, {"atoms": "Si18–O26", "group": "O(P)", "length_ang": 1.91, "bond_order": 0.4, "charge": -0.96, "hydrogen_bonds_accepted": 0, "angle_from_the_leaving_atom": 84}]}, {"point": "saddle 2", "what": "Between the two ends of its descents, H38 moves from O22 to O29, H42 moves from O28 to O19 and H46 moves from O29 to O28.", "unstable_mode_per_cm": "376i", "that_mode_mostly_changes": ["O28–H42", "O19–H42"], "free_energy_at_25_C_kJ_per_mol": {"ωB97M-V": 73.3, "PBE0-D3(BJ)": 68.4, "r²SCAN-D4": 63.2, "LC-ωPBE-D3(BJ)": 66.2, "ωB97M-V in C-PCM": 77.9}, "energy_without_thermal_terms_by_ωB97M-V_kJ_per_mol": 8.8, "centre": "Si18", "centre's_charge": 1.9, "centre's_neighbours": [{"atoms": "Si18–O19", "group": "OH₂, which leaves", "length_ang": 1.735, "bond_order": 0.58, "charge": -0.73, "hydrogen_bonds_accepted": 0}, {"atoms": "Si18–O17", "group": "O(Si)", "length_ang": 1.654, "bond_order": 0.67, "charge": -1.0, "hydrogen_bonds_accepted": 0, "angle_from_the_leaving_atom": 122}, {"atoms": "Si18–O20", "group": "O(Si)", "length_ang": 1.648, "bond_order": 0.67, "charge": -1.01, "hydrogen_bonds_accepted": 0, "angle_from_the_leaving_atom": 119}, {"atoms": "Si18–O21", "group": "O(Si)", "length_ang": 1.721, "bond_order": 0.58, "charge": -1.02, "hydrogen_bonds_accepted": 0, "angle_from_the_leaving_atom": 86}, {"atoms": "Si18–O26", "group": "O(P)", "length_ang": 1.803, "bond_order": 0.48, "charge": -0.98, "hydrogen_bonds_accepted": 0, "angle_from_the_leaving_atom": 82}], "other_changing_bonds": [{"atoms": "O19–H42", "length_ang": 1.167, "bond_order": 0.45}, {"atoms": "O28–H42", "length_ang": 1.246, "bond_order": 0.38}, {"atoms": "O28–H46", "length_ang": 1.024, "bond_order": 0.66}, {"atoms": "O29–H46", "length_ang": 1.554, "bond_order": 0.18}], "other_imaginary_modes_counted_as_real_per_cm": ["6i"]}, {"point": "intermediate 2", "what": "an adduct", "molecules": "Si₈H₁₁PO₁₇ + 3 H₂O", "free_energy_at_25_C_kJ_per_mol": {"ωB97M-V": 70.7, "PBE0-D3(BJ)": 68.2, "r²SCAN-D4": 67.5, "LC-ωPBE-D3(BJ)": 65.5, "ωB97M-V in C-PCM": 68.3}, "energy_without_thermal_terms_by_ωB97M-V_kJ_per_mol": -3.4, "centre": "Si18", "centre's_charge": 1.89, "centre's_neighbours": [{"atoms": "Si18–O19", "group": "OH₂, which leaves", "length_ang": 1.958, "bond_order": 0.37, "charge": -0.7, "hydrogen_bonds_accepted": 0}, {"atoms": "Si18–O17", "group": "O(Si)", "length_ang": 1.73, "bond_order": 0.58, "charge": -1.0, "hydrogen_bonds_accepted": 1, "angle_from_the_leaving_atom": 179}, {"atoms": "Si18–O20", "group": "O(Si)", "length_ang": 1.631, "bond_order": 0.71, "charge": -1.0, "hydrogen_bonds_accepted": 0, "angle_from_the_leaving_atom": 85}, {"atoms": "Si18–O21", "group": "O(Si)", "length_ang": 1.652, "bond_order": 0.67, "charge": -1.0, "hydrogen_bonds_accepted": 1, "angle_from_the_leaving_atom": 86}, {"atoms": "Si18–O26", "group": "O(P)", "length_ang": 1.668, "bond_order": 0.65, "charge": -0.96, "hydrogen_bonds_accepted": 0, "angle_from_the_leaving_atom": 85}]}, {"point": "saddle 3", "what": "Between the two ends of its descents, Si18–O19 breaks.", "unstable_mode_per_cm": "118i", "that_mode_mostly_changes": ["Si18–O19"], "free_energy_at_25_C_kJ_per_mol": {"ωB97M-V": 71.6, "PBE0-D3(BJ)": 72.0, "r²SCAN-D4": 72.0, "LC-ωPBE-D3(BJ)": 69.6, "ωB97M-V in C-PCM": 67.2}, "energy_without_thermal_terms_by_ωB97M-V_kJ_per_mol": 3.1, "centre": "Si18", "centre's_charge": 1.91, "centre's_neighbours": [{"atoms": "Si18–O19", "group": "OH₂, which leaves", "length_ang": 2.35, "bond_order": 0.19, "charge": -0.74, "hydrogen_bonds_accepted": 0}, {"atoms": "Si18–O17", "group": "O(Si)", "length_ang": 1.681, "bond_order": 0.63, "charge": -1.0, "hydrogen_bonds_accepted": 1, "angle_from_the_leaving_atom": 178}, {"atoms": "Si18–O20", "group": "O(Si)", "length_ang": 1.61, "bond_order": 0.74, "charge": -0.99, "hydrogen_bonds_accepted": 0, "angle_from_the_leaving_atom": 79}, {"atoms": "Si18–O21", "group": "O(Si)", "length_ang": 1.626, "bond_order": 0.71, "charge": -1.0, "hydrogen_bonds_accepted": 1, "angle_from_the_leaving_atom": 80}, {"atoms": "Si18–O24", "group": "O(P)", "length_ang": 1.645, "bond_order": 0.68, "charge": -0.95, "hydrogen_bonds_accepted": 0, "angle_from_the_leaving_atom": 80}]}, {"point": "the products' complex", "molecules": "Si₈H₉PO₁₆ + 4 H₂O", "free_energy_at_25_C_kJ_per_mol": {"ωB97M-V": 18.1, "PBE0-D3(BJ)": 8.3, "r²SCAN-D4": 9.6, "LC-ωPBE-D3(BJ)": 12.0, "ωB97M-V in C-PCM": 17.5}, "energy_without_thermal_terms_by_ωB97M-V_kJ_per_mol": -48.4, "centre": "Si18", "centre's_charge": 1.96, "centre's_neighbours": [{"atoms": "Si18–O19", "group": "OH₂, which leaves", "length_ang": 4.055, "bond_order": 0, "charge": -0.77, "hydrogen_bonds_accepted": 1}, {"atoms": "Si18–O17", "group": "O(Si)", "length_ang": 1.615, "bond_order": 0.73, "charge": -1.0, "hydrogen_bonds_accepted": 0}, {"atoms": "Si18–O20", "group": "O(Si)", "length_ang": 1.615, "bond_order": 0.73, "charge": -1.0, "hydrogen_bonds_accepted": 0}, {"atoms": "Si18–O21", "group": "O(Si)", "length_ang": 1.614, "bond_order": 0.74, "charge": -1.0, "hydrogen_bonds_accepted": 0}, {"atoms": "Si18–O24", "group": "O(P)", "length_ang": 1.629, "bond_order": 0.7, "charge": -0.96, "hydrogen_bonds_accepted": 0}]}], "barrier": {"at_25_C_kJ_per_mol": {"ωB97M-V": 73.3, "PBE0-D3(BJ)": 72.0, "r²SCAN-D4": 72.0, "LC-ωPBE-D3(BJ)": 69.6, "ωB97M-V in C-PCM": 77.9}, "range_over_the_methods_kJ_per_mol": 8.3, "that_range_as_percent_of_ωB97M-V's_barrier": 11, "by_ωB97M-V_it_runs": "from the separate reactants to saddle 2", "its_parts_by_ωB97M-V_kJ_per_mol": {"energy_in_a_vacuum": -37.3, "the_continuum": 46.1, "zero_point_energy": 2.2, "thermal_enthalpy": -3.5, "minus_T_times_entropy": 65.7}, "the_same_rise_by_the_structures'_B3LYP-D4_kJ_per_mol": 63.5}, "rates": [{"celsius": 25, "barrier_by_ωB97M-V_kJ_per_mol": 73.3, "log10_of_the_rate_per_second_with_1_mol_per_L_of_etchant": {"ωB97M-V": 0.0, "PBE0-D3(BJ)": 0.2, "r²SCAN-D4": 0.2, "LC-ωPBE-D3(BJ)": 0.6, "ωB97M-V in C-PCM": -0.9}, "log10_of_the_dilute_rate_constant_from_the_separate_reactants_by_ωB97M-V_L_per_mol_s": 0.0}, {"celsius": 80, "barrier_by_ωB97M-V_kJ_per_mol": 85.7, "log10_of_the_rate_per_second_with_1_mol_per_L_of_etchant": {"ωB97M-V": 0.2, "PBE0-D3(BJ)": 0.5, "r²SCAN-D4": 0.5, "LC-ωPBE-D3(BJ)": 0.9, "ωB97M-V in C-PCM": -0.5}}, {"celsius": 160, "barrier_by_ωB97M-V_kJ_per_mol": 103.9, "log10_of_the_rate_per_second_with_1_mol_per_L_of_etchant": {"ωB97M-V": 0.4, "PBE0-D3(BJ)": 0.9, "r²SCAN-D4": 0.9, "LC-ωPBE-D3(BJ)": 1.2, "ωB97M-V in C-PCM": -0.1}}], "another_path": {"mechanism": "associative: the centre takes a new group, and the bond breaks afterwards", "points": ["the reactants' complex", "saddle 1", "intermediate 1", {"point": "saddle 4", "what": "Between the two ends of its descents, Si18–O19 breaks and H42 moves from O27 to O19.", "unstable_mode_per_cm": "433i", "that_mode_mostly_changes": ["O19–H42", "O27–H42"], "free_energy_at_25_C_kJ_per_mol": {"ωB97M-V": 81.3, "PBE0-D3(BJ)": 76.1, "r²SCAN-D4": 72.0, "LC-ωPBE-D3(BJ)": 73.0, "ωB97M-V in C-PCM": 83.3}, "energy_without_thermal_terms_by_ωB97M-V_kJ_per_mol": 10.3, "centre": "Si18", "centre's_charge": 1.88, "centre's_neighbours": [{"atoms": "Si18–O19", "group": "OH, which leaves", "length_ang": 1.857, "bond_order": 0.45, "charge": -0.76, "hydrogen_bonds_accepted": 2}, {"atoms": "Si18–O17", "group": "O(Si)", "length_ang": 1.681, "bond_order": 0.65, "charge": -1.0, "hydrogen_bonds_accepted": 1, "angle_from_the_leaving_atom": 87}, {"atoms": "Si18–O20", "group": "O(Si)", "length_ang": 1.657, "bond_order": 0.69, "charge": -1.0, "hydrogen_bonds_accepted": 0, "angle_from_the_leaving_atom": 89}, {"atoms": "Si18–O21", "group": "O(Si)", "length_ang": 1.701, "bond_order": 0.58, "charge": -1.01, "hydrogen_bonds_accepted": 0, "angle_from_the_leaving_atom": 177}, {"atoms": "Si18–O24", "group": "O(P)", "length_ang": 1.692, "bond_order": 0.62, "charge": -0.96, "hydrogen_bonds_accepted": 0, "angle_from_the_leaving_atom": 86}], "other_changing_bonds": [{"atoms": "O19–H42", "length_ang": 1.259, "bond_order": 0.37}, {"atoms": "O27–H42", "length_ang": 1.163, "bond_order": 0.46}]}, "the products' complex"], "barrier_at_25_C_kJ_per_mol": {"ωB97M-V": 81.3, "PBE0-D3(BJ)": 76.1, "r²SCAN-D4": 72.0, "LC-ωPBE-D3(BJ)": 73.0, "ωB97M-V in C-PCM": 83.3}}, "net_reaction": {"about": "That bond's reaction with the neutral reagent, between separate molecules in the continuum with no explicit water, each at 1 mol/L but for water, which is pure. Against eight measured equilibria, ωB97M-V's net reactions are 28 kJ/mol (109%) too favourable for the four in which HF replaces a borate's OH, and 6 (47%) off on average for the rest.", "smiles": "O=P(O)(O)O + O[Si]12O[SiH]3O[SiH]4O[SiH]5O[SiH](O3)O[SiH](O[SiH](O5)O[SiH](O4)O1)O2 >> O + O=P(O)(O)O[Si]12O[SiH]3O[SiH]4O[SiH]5O[SiH](O3)O[SiH](O[SiH](O5)O[SiH](O4)O1)O2", "free_energy_at_25_C_kJ_per_mol": {"ωB97M-V": 15.8, "PBE0-D3(BJ)": 13.7, "r²SCAN-D4": 16.7, "LC-ωPBE-D3(BJ)": 11.0, "ωB97M-V in C-PCM": 17.3}, "energy_without_thermal_terms_by_ωB97M-V_kJ_per_mol": -7.2}, "other_saddles_or_held_points": {"about": "These are the structures' own B3LYP-D4 energies, with no thermal terms, above the reactants' complex. None is on the paths above.", "list": [{"between": ["the reactants' complex", "intermediate 2"], "is_a_saddle": true, "energy_kJ_per_mol": 76.6, "changing_bonds_ang": ["Si–O 1.86", "O–H 1.16", "O–H 1.27"]}]}, "starts_in_the_search": 11587, "series": ["Si–OH on a siloxane cage, in which what changes is the cage", "Si–OH at a corner of the cube Si₈O₁₂, whose other corners bear H with each etchant"], "structures_ang": {"the separate cluster": ["O -2.585 -3.057 -1.117", "Si -1.547 -1.897 -0.668", "O -1.271 -1.941 0.934", "Si -0.601 -1.269 2.260", "O 1.021 -1.266 2.093", "Si 2.337 -0.847 1.224", "O 2.424 0.780 1.140", "Si 1.728 2.200 0.742", "O 0.303 2.332 1.523", "Si -1.209 1.779 1.781", "O -1.126 0.269 2.392", "O -2.009 1.737 0.360", "Si -2.156 1.140 -1.150", "O -0.839 1.555 -2.018", "Si 0.783 1.553 -2.188", "O 1.457 2.229 -0.866", "O 1.303 0.013 -2.320", "Si 1.389 -1.495 -1.704", "O 2.191 -1.449 -0.285", "O -0.125 -2.044 -1.441", "O -2.243 -0.487 -1.066", "H -2.368 -3.989 -0.963", "H -0.978 -2.028 3.448", "H 3.540 -1.378 1.857", "H 2.606 3.305 1.117", "H -1.906 2.657 2.717", "H -3.359 1.670 -1.784", "H 1.159 2.307 -3.380", "H 2.081 -2.377 -2.639"], "the reactants' complex": ["O 1.841 -0.944 3.266", "Si 1.812 0.450 4.113", "O 2.650 1.588 3.300", "Si 2.792 2.576 2.010", "O 3.063 1.676 0.677", "Si 2.591 0.423 -0.258", "O 2.409 -0.895 0.679", "Si 1.610 -1.709 1.842", "O 0.016 -1.723 1.499", "Si -1.362 -0.871 1.308", "O -1.622 0.009 2.663", "Si -1.166 1.282 3.572", "O 0.267 0.947 4.276", "O -0.996 2.594 2.617", "Si -0.190 3.423 1.469", "O 1.402 3.409 1.820", "O -0.418 2.695 0.025", "Si -0.379 1.284 -0.781", "O -1.087 1.509 -2.221", "O 1.162 0.795 -0.950", "O -1.192 0.163 0.066", "O -2.158 -3.230 -3.619", "P -1.924 -1.978 -2.669", "O -1.189 -2.602 -1.453", "O -3.334 -1.562 -2.153", "O -1.193 -0.873 -3.363", "O 1.532 -1.181 -3.700", "O 1.310 -2.979 -1.693", "O -3.872 0.944 -2.019", "H 2.408 0.241 5.430", "H 3.901 3.503 2.214", "H 3.591 0.171 -1.291", "H 2.111 -3.078 1.931", "H -2.493 -1.767 1.101", "H -2.170 1.545 4.600", "H -0.675 4.799 1.409", "H -1.125 0.681 -2.779", "H -2.573 -3.024 -4.475", "H -0.171 -2.779 -1.550", "H -3.539 -0.558 -2.079", "H 1.978 -0.342 -3.510", "H 0.569 -0.982 -3.639", "H 1.508 -3.861 -2.046", "H 1.542 -2.343 -2.421", "H -4.239 1.190 -1.154", "H -2.998 1.385 -2.064"], "saddle 1": ["O 0.978 -3.606 2.241", "Si 0.655 -2.598 3.480", "O -0.668 -1.714 3.115", "Si -1.547 -0.898 2.014", "O -1.477 -1.669 0.587", "Si -0.664 -2.123 -0.755", "O 0.379 -3.310 -0.333", "Si 1.531 -3.793 0.715", "O 2.864 -2.878 0.521", "Si 3.480 -1.373 0.309", "O 3.456 -0.610 1.760", "Si 2.663 -0.243 3.131", "O 1.914 -1.582 3.695", "O 1.531 0.894 2.821", "Si 0.484 1.448 1.696", "O -0.927 0.614 1.838", "O 1.123 1.203 0.235", "Si 1.241 0.340 -1.147", "O 1.856 1.060 -2.506", "O 0.150 -0.861 -1.353", "O 2.609 -0.569 -0.776", "O -2.442 2.769 -2.763", "P -1.782 1.406 -2.343", "O -1.775 0.527 -3.626", "O -2.794 0.641 -1.415", "O -0.441 1.634 -1.724", "O -2.773 4.331 -0.722", "O 0.469 0.641 -4.841", "O -3.216 2.053 0.788", "H 0.422 -3.366 4.700", "H -2.933 -0.787 2.461", "H -1.599 -2.638 -1.752", "H 1.850 -5.199 0.481", "H 4.871 -1.497 -0.129", "H 3.598 0.254 4.138", "H 0.210 2.864 1.929", "H 2.784 0.815 -2.652", "H -2.505 1.756 1.388", "H 0.746 -0.215 -5.205", "H -3.021 1.128 -0.565", "H -2.915 3.628 -0.046", "H -0.893 0.543 -4.160", "H 1.057 0.798 -4.061", "H -1.959 4.786 -0.455", "H -4.044 1.959 1.286", "H -2.546 3.439 -2.001"], "intermediate 1": ["O 1.145 -3.495 2.462", "Si 0.803 -2.428 3.646", "O -0.583 -1.650 3.275", "Si -1.523 -0.947 2.146", "O -1.449 -1.805 0.770", "Si -0.649 -2.289 -0.572", "O 0.477 -3.384 -0.111", "Si 1.680 -3.733 0.934", "O 2.950 -2.753 0.662", "Si 3.426 -1.218 0.311", "O 3.428 -0.374 1.720", "Si 2.664 0.016 3.100", "O 2.005 -1.331 3.752", "O 1.464 1.080 2.783", "Si 0.366 1.490 1.641", "O -0.985 0.576 1.865", "O 0.996 1.198 0.190", "Si 1.029 0.306 -1.202", "O 1.741 0.886 -2.604", "O 0.045 -1.022 -1.286", "O 2.451 -0.567 -0.774", "O -2.441 2.530 -2.740", "P -1.833 1.140 -2.346", "O -1.846 0.275 -3.628", "O -2.807 0.414 -1.376", "O -0.456 1.365 -1.771", "O -2.625 4.175 -0.694", "O 0.341 0.430 -4.900", "O -3.353 1.854 0.666", "H 0.655 -3.128 4.919", "H -2.904 -0.877 2.620", "H -1.584 -2.937 -1.490", "H 2.078 -5.130 0.774", "H 4.807 -1.278 -0.178", "H 3.604 0.605 4.051", "H -0.001 2.896 1.805", "H 2.656 0.574 -2.686", "H -2.642 1.646 1.298", "H 0.619 -0.422 -5.272", "H -3.055 0.956 -0.532", "H -1.782 4.579 -0.432", "H -0.978 0.310 -4.201", "H 0.950 0.599 -4.136", "H -3.251 4.912 -0.785", "H -3.133 2.749 0.319", "H -2.501 3.206 -1.994"], "saddle 2": ["O 0.889 -2.746 3.564", "Si 0.642 -1.469 4.546", "O -0.769 -0.751 4.150", "Si -1.636 0.045 3.014", "O -1.880 -0.948 1.748", "Si -1.258 -1.866 0.546", "O -0.337 -3.038 1.224", "Si 1.037 -3.340 2.049", "O 2.290 -2.619 1.305", "Si 3.007 -1.231 0.798", "O 3.318 -0.328 2.134", "Si 2.750 0.553 3.377", "O 1.862 -0.404 4.359", "O 1.806 1.756 2.808", "Si 0.499 2.086 1.878", "O -0.800 1.360 2.549", "O 0.725 1.539 0.381", "Si 0.630 0.332 -0.747", "O 1.376 0.457 -2.308", "O -0.353 -0.950 -0.420", "O 2.080 -0.440 -0.234", "O -2.634 2.549 -2.433", "P -2.211 1.437 -1.532", "O -2.928 0.068 -1.803", "O -2.686 1.682 -0.033", "O -0.694 1.225 -1.583", "O -1.726 -1.343 -3.617", "O 0.187 0.594 -4.402", "O -1.104 2.812 -4.625", "H 0.590 -1.918 5.936", "H -2.922 0.447 3.579", "H -2.344 -2.509 -0.190", "H 1.260 -4.783 2.118", "H 4.291 -1.586 0.187", "H 3.861 1.123 4.136", "H 0.294 3.535 1.871", "H 2.242 0.024 -2.382", "H -1.687 2.789 -3.818", "H -2.487 -0.505 -2.519", "H -2.581 2.596 0.277", "H -2.306 -1.611 -4.347", "H 0.819 0.554 -3.328", "H 0.778 0.465 -5.162", "H -1.072 -0.728 -4.016", "H -0.535 3.590 -4.512", "H -0.284 1.495 -4.522"], "intermediate 2": ["O -1.743 -3.512 -1.578", "Si -0.296 -4.118 -2.021", "O 0.427 -3.081 -3.052", "Si 0.968 -1.563 -3.315", "O -0.313 -0.547 -3.345", "Si -1.397 0.164 -2.348", "O -2.464 -0.965 -1.841", "Si -2.692 -2.330 -0.978", "O -2.271 -2.050 0.572", "Si -1.134 -1.903 1.727", "O -0.059 -3.126 1.588", "Si 1.210 -3.592 0.667", "O 0.640 -4.287 -0.695", "O 2.086 -2.278 0.278", "Si 2.384 -0.899 -0.543", "O 1.963 -1.132 -2.103", "O 1.558 0.345 0.098", "Si -0.078 0.759 0.476", "O -1.918 1.274 0.906", "O -0.598 0.754 -1.070", "O -0.312 -0.510 1.508", "O 2.770 2.615 0.767", "P 1.565 3.040 1.696", "O 1.320 4.497 1.651", "O 1.865 2.563 3.155", "O 0.335 2.207 1.193", "O -2.637 3.424 -0.305", "O 1.877 -0.020 3.449", "O -0.639 5.246 -0.156", "H -0.474 -5.415 -2.668", "H 1.668 -1.508 -4.595", "H -2.101 1.221 -3.069", "H -4.094 -2.729 -1.049", "H -1.750 -1.940 3.050", "H 2.028 -4.552 1.404", "H 3.814 -0.594 -0.473", "H -2.100 1.408 1.851", "H -2.226 2.124 0.427", "H 2.601 1.711 0.392", "H 1.917 1.554 3.292", "H -2.783 3.263 -1.251", "H -1.902 4.093 -0.259", "H 2.702 -0.414 3.123", "H 1.188 -0.343 2.838", "H -0.961 6.124 0.097", "H 0.056 5.022 0.507"], "saddle 3": ["O -2.255 3.356 -1.274", "Si -1.292 3.567 -2.574", "O 0.243 3.787 -2.070", "Si 1.523 3.204 -1.242", "O 1.122 3.091 0.338", "Si 0.182 2.291 1.407", "O -1.377 2.692 1.146", "Si -2.640 2.600 0.117", "O -2.940 1.028 -0.197", "Si -2.609 -0.356 -0.981", "O -2.371 -0.037 -2.566", "Si -1.263 0.603 -3.584", "O -1.357 2.230 -3.506", "O 0.221 0.129 -3.111", "Si 1.550 0.171 -2.171", "O 1.891 1.722 -1.806", "O 1.282 -0.669 -0.795", "Si 0.143 -0.725 0.441", "O -1.414 -0.854 2.195", "O 0.369 0.699 1.157", "O -1.213 -0.992 -0.415", "O 0.994 -4.352 0.298", "P 1.739 -3.223 1.077", "O 0.713 -2.040 1.248", "O 2.894 -2.648 0.164", "O 2.258 -3.714 2.368", "O -0.005 -0.442 4.457", "O -0.288 -3.567 -1.815", "O 2.327 -1.878 4.435", "H -1.735 4.728 -3.340", "H 2.663 4.103 -1.397", "H 0.569 2.647 2.769", "H -3.814 3.224 0.719", "H -3.705 -1.307 -0.823", "H -1.530 0.156 -4.948", "H 2.681 -0.432 -2.873", "H -1.825 -1.729 2.266", "H 0.512 -4.075 -0.558", "H 0.856 -0.932 4.428", "H 2.576 -1.917 -0.416", "H 3.099 -1.315 4.270", "H -0.925 -0.722 3.051", "H 0.318 -3.319 -2.532", "H -0.741 -2.741 -1.574", "H 2.332 -2.535 3.701", "H 0.240 0.494 4.519"], "the products' complex": ["O -2.948 3.105 -1.922", "Si -1.576 3.718 -2.554", "O -0.507 3.980 -1.350", "Si 0.368 3.429 -0.090", "O -0.637 2.770 1.014", "Si -1.757 1.641 1.374", "O -3.059 1.853 0.417", "Si -3.698 1.926 -1.082", "O -3.450 0.498 -1.832", "Si -2.436 -0.647 -2.391", "O -1.405 0.023 -3.460", "Si -0.303 1.159 -3.856", "O -0.943 2.636 -3.598", "O 1.010 0.976 -2.904", "Si 1.634 0.865 -1.403", "O 1.391 2.270 -0.613", "O 0.858 -0.328 -0.604", "Si -0.510 -0.903 0.032", "O 1.913 0.591 2.920", "O -1.128 0.165 1.074", "O -1.574 -1.240 -1.134", "O 0.832 -4.306 1.858", "P 0.706 -2.771 2.033", "O -0.210 -2.297 0.819", "O 1.987 -2.007 2.025", "O -0.146 -2.621 3.321", "O 3.654 -2.643 -0.086", "O -0.226 -0.289 4.321", "O 2.337 -5.007 -0.065", "H -1.862 4.970 -3.248", "H 1.122 4.524 0.512", "H -2.144 1.748 2.776", "H -5.129 2.204 -1.001", "H -3.189 -1.726 -3.021", "H 0.076 1.017 -5.258", "H 3.060 0.565 -1.471", "H 2.022 -0.301 2.514", "H 1.442 -4.629 1.082", "H 3.089 -2.286 0.638", "H 0.536 0.161 3.866", "H 3.448 -2.101 -0.863", "H 1.699 1.179 2.182", "H -0.186 -1.674 3.752", "H -0.009 -0.284 5.266", "H 2.903 -4.194 -0.169", "H 2.945 -5.723 0.177"], "saddle 4": ["O -3.043 2.446 -1.873", "Si -2.043 2.854 -3.092", "O -0.769 3.671 -2.479", "Si 0.367 3.618 -1.307", "O -0.365 3.395 0.129", "Si -1.021 2.360 1.212", "O -2.497 1.906 0.676", "Si -3.459 1.531 -0.587", "O -3.285 -0.046 -0.989", "Si -1.941 -0.965 -1.245", "O -1.587 -0.955 -2.853", "Si -0.720 0.075 -3.782", "O -1.498 1.510 -3.834", "O 0.769 0.296 -3.154", "Si 1.769 0.844 -1.988", "O 1.376 2.376 -1.600", "O 1.690 -0.079 -0.641", "Si 0.563 -0.212 0.599", "O 1.998 -0.282 1.774", "O -0.001 1.112 1.422", "O -0.740 -0.221 -0.495", "O 0.577 -4.057 0.322", "P 0.730 -3.131 1.574", "O 0.140 -1.733 1.209", "O 2.283 -2.898 1.764", "O 0.065 -3.738 2.751", "O 1.442 0.004 4.113", "O 0.208 -2.104 4.932", "O 1.592 -2.908 -1.786", "H -2.748 3.697 -4.055", "H 1.111 4.875 -1.297", "H -1.189 3.047 2.492", "H -4.853 1.787 -0.233", "H -2.213 -2.342 -0.831", "H -0.606 -0.469 -5.133", "H 3.139 0.798 -2.498", "H 2.721 0.321 1.538", "H 0.979 -3.673 -0.529", "H 0.824 0.749 4.203", "H 2.488 -1.924 1.832", "H 0.951 -0.835 4.441", "H 1.711 -0.113 2.988", "H 0.141 -2.752 4.184", "H 0.708 -2.561 5.626", "H 1.780 -2.002 -1.479", "H 2.458 -3.276 -2.023"]}, "run_times": ["search by a learned potential (OrbMol-v2) plus a model of solvation (46 atoms): 1,325 s on 32 vCPUs (AMD EPYC).", "convergence of saddles, with the descents to their ends, by B3LYP-D4 in C-PCM water, in PySCF, 6 runs (46 atoms): 6,217 to 9,009 s each on 32 vCPUs (AMD EPYC, Intel Xeon).", "relaxation of the lowest candidates by B3LYP-D4 in C-PCM water, in PySCF, 7 runs (29 to 46 atoms): 216 to 4,317 s each on 32 vCPUs (AMD EPYC, Intel Xeon).", "vibrations by B3LYP-D4 in C-PCM water, in PySCF, 45 runs (29 to 46 atoms): 735 to 3,926 s each on 32 vCPUs (AMD EPYC, Intel Xeon).", "def2-TZVPD single points in PySCF, in four functionals in SMD water, and in ωB97M-V also in C-PCM and a vacuum, 10 runs (34 to 46 atoms): 1,120 to 2,282 s each on 32 vCPUs (AMD EPYC, Intel Xeon).", "search by a learned potential (OrbMol-v2) plus a model of solvation, 3 runs (17 to 34 atoms): 428 to 712 s each on 16 vCPUs (AMD EPYC, Intel Xeon).", "relaxation of the lowest candidates by B3LYP-D4 in C-PCM water, in PySCF, 3 runs (3 to 17 atoms): 17 to 276 s each on 4 vCPUs (AMD EPYC).", "vibrations by B3LYP-D4 in C-PCM water, in PySCF (17 atoms): 212 s on 16 vCPUs (AMD EPYC).", "search by a learned potential (OrbMol-v2) plus a model of solvation, 2 runs (3 to 8 atoms): 10 to 161 s each on 4 vCPUs (AMD EPYC).", "vibrations by B3LYP-D4 in C-PCM water, in PySCF, 2 runs (3 to 8 atoms): 7 to 79 s each on 4 vCPUs (AMD EPYC).", "def2-TZVPD single points in PySCF, in four functionals in SMD water, and in ωB97M-V also in C-PCM and a vacuum (29 atoms): 876 s on 16 vCPUs (Intel Xeon).", "def2-TZVPD single points in PySCF, in four functionals in SMD water, and in ωB97M-V also in C-PCM and a vacuum, 3 runs (3 to 17 atoms): 18 to 200 s each on 4 vCPUs (AMD EPYC)."]}